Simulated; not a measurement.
{"formula": "Ca2ZnSb", "space_group": "Amm2", "property": "Mössbauer parameters", "of": {"nucleus": "121Sb"}, "method": {"name": "r²SCAN+rVV10", "program": "dft", "known_error": "In our tests its isomer shifts missed 16 measured ones by 0.5 mm/s on average, and its quadrupole couplings missed 83 measured ones of various elements, three of them Sb's, by 10% in the median."}, "notes": ["The parameters are for atoms at rest. Velocities are for the γ ray of 37.13 keV. The coupling is eQVzz, for the ground level's tabulated quadrupole moment Q of −543 mb (Stone, IAEA, INDC(NDS)-0833, 2021).", "The isomer shift is against InSb, from the density at the nucleus by a straight line that is fitted to the measured shifts of 16 sites. In our tests that line put InSb itself at +0.47 mm/s, and not at zero. How well it ranks similar crystals hasn't been tested.", "Spin–orbit coupling is left out, which can move the gradients at and beside Sb. In our tests it moved some heavy elements' by next to nothing, and Bi's in Bi₂Se₃ by over half."], "structure": {"cell": {"a": 4.355, "b": 4.452, "c": 11.342}, "sites": [["Ca", "2a", 0, 0, 0], ["Ca", "2b", 0.5, 0, 0.2786], ["Zn", "2a", 0, 0, 0.7235], ["Sb", "2b", 0.5, 0, 0.5648]], "relaxed_in": "r²SCAN+rVV10", "starting_structure": "a calculated one from the Alexandria database"}, "values": {"sites": {"Sb": {"isomer_shift_mm_per_s": 1.38, "quadrupole_coupling_mm_per_s": 4.33, "Vzz_1e21_V_per_m2": -9.88, "asymmetry": 0.13, "Vzz_axis": "along b"}}}, "ground_state": {"method": "r²SCAN+rVV10", "program": "dft", "energy_above_hull_meV_per_atom": 114, "magnetic_order": "none"}, "notes_on_the_results": {"notes": ["By Löwdin's projections, Sb's valence shell holds 1.61 s and 4.35 p electrons, of which the p orbital along the axis of Vzz holds 1.47 electrons, and the two across it 1.44 each on average. These counts move charge from anions to cations, so they compare only between sites with like neighbours, and to about 0.03 electron. In our tests an imbalance of under 0.2 electron followed the gradient poorly. In a few test crystals an s electron was worth about −19 mm/s of shift, and a p electron +1."]}, "run_times": {"this_property": ["r²SCAN+rVV10 single point with electric field gradients, 2 runs (4 atoms): 18 s (3,840 k-points) and 34 s (9,600 k-points) on 16 vCPUs (AMD EPYC).", "r²SCAN+rVV10 single point (4 atoms, 1,944 k-points): 19 s on 16 vCPUs (AMD EPYC).", "Together these used 19 vCPU-minutes."]}}